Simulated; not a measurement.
{"formula": "Sr2CdGe2OS6", "space_group": "P-42_1m", "property": "an insulator's gap by GW with its levels iterated, and r²SCAN's screening held", "method": {"name": "evGW₀, starting from the crystal as relaxed in r²SCAN", "program": "VASP 6.6.1; our DFT code", "as_run": ["evGW₀, by VASP on top of our DFT code's G₀W₀, on the structure that r²SCAN relaxed in our DFT code, without spin–orbit coupling or phonons. The levels in G are iterated, while the orbitals and the screening stay r²SCAN's."], "by_quantity": ["band gap, least direct gap: evGW₀"], "in_general": "The quasiparticle levels are put back into the Green's function until they reproduce themselves, while the orbitals and the screening stay r²SCAN's. That suits s and p semiconductors, and fails where r²SCAN's bands are poor. Spin–orbit coupling and phonons are left out. On nine simple solids it missed measured gaps, with phonons' effect removed, by 0.1 eV on average and 0.4 at worst. Our DFT code calculates the first step and VASP the further cycles. Our own scripts extrapolate the first step in plane waves and k-points, add the cycles' change, and interpolate onto denser bands."}, "notes": ["evGW₀, by VASP on top of our DFT code's G₀W₀, on the structure that r²SCAN relaxed in our DFT code, without spin–orbit coupling or phonons. The levels in G are iterated, while the orbitals and the screening stay r²SCAN's."], "values": {"band_gap_by_evGW₀_in_eV": 4.58, "least_direct_gap_by_evGW₀_in_eV": 4.63}, "structure": {"cell": {"a": 9.665, "c": 6.24}, "sites": [["Sr", "4e", 0.1558, 0.6558, 0.4875], ["Cd", "2a", 0, 0, 0], ["Ge", "4e", 0.3762, 0.8762, 0.0951], ["O", "2c", 0, 0.5, 0.788], ["S", "4e", 0.3664, 0.8664, 0.7507], ["S", "8f", 0.0623, 0.1848, 0.7345]], "relaxed_in": "r²SCAN", "starting_structure": "a measured one from the Crystallography Open Database"}, "notes_on_the_results": {"notes": ["Band gap by evGW₀: 4.58 eV, indirect, from A to Γ. The least direct gap is 4.63 eV, at Γ. Other k-points, in another valley or along a flat band, lie so near an edge in energy that whether the gap is direct is too close to tell. Taken at face value, the valence band is 0.01 eV lower at Z than at A.", "Between the two edge states r²SCAN gives a gap of 2.90 eV, one step of GW from it gives 4.33 and evGW₀ gives 4.58.", "One step keeps only the share Z of the correction, 0.78 at the top and 0.81 at the bottom, and iterating the levels restores part of the rest.", "Convergence: the first step is our DFT code's, extrapolated in its k-mesh and basis, with a remainder that is fitted to higher cutoffs in small cells. What the cycles add to it is VASP's, on 2 k-points with the screening cut off at 100 eV. The numerical error is about ±0.09 eV, its largest part from the first step's extrapolations."], "on_the_method": {"caveats": ["The numerical error is about ±0.09 eV, its largest part from the first step's extrapolations."], "uncertainty_of_the_calculation": {"band gap": "0.09 eV"}}}, "run_times": {"this_calculation": ["Our DFT code, G₀W₀@r²SCAN quasiparticle energies with their ground state, 3 runs (24 atoms): from 33 s (2 k-points, 1,434 bands, 100 eV screening cutoff) to 1.7 min (4 k-points, 1,434 bands, 100 eV screening cutoff) on 4 vCPUs (AMD EPYC), summing to 3.8 min.", "Our DFT code, G₀W₀@r²SCAN quasiparticle energies with their ground state, 2 runs (24 atoms): 69 s (2 k-points, 2,916 bands, 165 eV screening cutoff) and 79 s (8 k-points, 1,434 bands, 100 eV screening cutoff) on 16 vCPUs (AMD EPYC).", "Our DFT code, G₀W₀@r²SCAN quasiparticle energies with their ground state (24 atoms, 2 k-points, 5,660 bands, 260 eV screening cutoff): 3.1 min on 60 vCPUs (AMD EPYC).", "Our DFT code, r²SCAN single point with band energies (24 atoms, 16 k-points, bands at 2 k-points): 11 s on 4 vCPUs (AMD EPYC)."]}}